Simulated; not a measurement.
{"formula": "Tl2Ag2MnO6", "space_group": "C2/m", "property": "effective masses", "method": {"name": "r²SCAN without spin–orbit coupling or phonons, as the bare bands' conductivity masses, averaged over each edge's carriers at 300 K", "program": "The DFT code and BoltzTraP2 26.3.1", "known_error": "We have no test on magnets, whose masses depend strongly on the functional."}, "notes": ["A carrier's mass is the harmonic mean over directions.", "The distance to the next band is the least at one k-point, among the states within 0.1 eV of the edge.", "The moments are held in their order, which a real crystal may have lost at 300 K. Another order, even of nearly the same energy, can halve or double a heavy mass.", "The remaining notes are on the crystal's structure and ground state.", "r²SCAN can choose the wrong magnetic order, or give one to a crystal that really has none."], "caution": "Some of these results are doubtful; see the notes after them.", "structure": {"cell": {"a": 5.652, "b": 9.726, "c": 6.146, "beta": 92.02}, "sites": [["Tl", "4g", 0, 0.3364, 0], ["Ag", "4h", 0, 0.1499, 0.5], ["Mn", "2a", 0, 0, 0], ["O", "4i", 0.2904, 0, 0.163], ["O", "8j", 0.1267, 0.1452, 0.8242]], "relaxed_in": "r²SCAN", "starting_structure": "a calculated one from the Alexandria database"}, "values": {"electron_mass_mₑ": 0.47, "electron_masses_by_direction_mₑ": {"along b": 0.35, "at 18° from [101]": 0.43, "at 13° from [10−1]": 0.82}, "electron_density_of_states_mass_mₑ": 0.49, "effective_density_of_conduction_states_at_300_K_per_cm3": 8.5e+18, "distance_to_the_next_conduction_band_of_its_spin_eV": 0.9, "hole_mass_mₑ": 2.0, "hole_masses_by_direction_mₑ": {"along b": 1.4, "at 19° from [101]": 2.1, "at 14° from [10−1]": 2.9}, "hole_density_of_states_mass_mₑ": 3.1, "effective_density_of_valence_states_at_300_K_per_cm3": 1.3e+20, "distance_to_the_next_valence_band_of_its_spin_eV": 0.08}, "ground_state": {"method": "r²SCAN", "program": "dft", "energy_above_hull_meV_per_atom": 73, "magnetic_order": "antiferromagnetic"}, "notes_on_the_results": {"notes": ["The gap of these bands, 0.41 eV, is well under HSE06's, 1.22, but HSE06 can overstate the gaps of such compounds, so either may be the nearer.", "The real crystal may be a metal, without these band edges.", "The magnetic cell is twice as large as the crystal's primitive cell. That folds the bands, so the next band can be the same one, brought from another wavevector.", "The remaining notes are on the crystal's structure and ground state.", "A non-collinear magnetic order, of which none was calculated, is likely to be lower.", "Without a U, the gap in r²SCAN of a compound with moments on an open d shell can be several times too narrow."]}, "run_times": {"this_property": ["r²SCAN single point with band energies, 6 runs (22 atoms, 120 k-points, spin-polarised): from 25 s (bands at 1 k-point) to 69 s (bands at 320 k-points) on 16 vCPUs (Intel Xeon), summing to 5.1 min.", "BoltzTraP2, band interpolation and Boltzmann transport (22 atoms, 6 bands, 583 irreducible k-points): 6 s on 4 vCPUs (Intel Xeon).", "Together these used 82 vCPU-minutes."]}}